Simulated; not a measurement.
{"formula": "PdSe2", "space_group": "R-3m", "property": "electric field gradients and quadrupole couplings", "method": {"name": "r²SCAN+rVV10", "program": "dft", "known_error": "In our tests on 74 crystals, 83 quadrupole couplings of various elements lay typically 10% from the measured ones, and within 25% four times in five, though small ones can be far off."}, "notes": ["The gradients are for atoms at rest. Vzz is the tensor's principal value of largest size. A site's number counts its element's sites in the structure's order."], "caution": "Some of these results are doubtful; see the notes after them.", "structure": {"cell": {"a": 3.71, "c": 31.655}, "sites": [["Pd", "3a", 0, 0, 0], ["Pd", "3b", 0, 0, 0.5], ["Se", "6c", 0, 0, 0.1252], ["Se", "6c", 0, 0, 0.2917]], "relaxed_in": "r²SCAN+rVV10", "starting_structure": "a calculated one from the Alexandria database"}, "values": {"sites": {"Pd1": {"Vzz_1e21_V_per_m2": null}, "Pd2": {"Vzz_1e21_V_per_m2": null}, "Se1": {"Vzz_1e21_V_per_m2": 1.39, "asymmetry": 0.03, "Vzz_axis": "along c"}, "Se2": {"Vzz_1e21_V_per_m2": 2.14, "asymmetry": 0.03, "Vzz_axis": "along c"}}}, "ground_state": {"method": "r²SCAN+rVV10", "program": "dft", "energy_above_hull_meV_per_atom": 19, "magnetic_order": "none"}, "notes_on_the_results": {"notes": ["In 10²¹ V/m², Vzz comes out as +2.72 (asymmetry 0.01) at Pd1 and +2.47 (asymmetry 0.00) at Pd2. That isn't given as a value, since it's what is left of large parts that cancel, on which our codes have disagreed.", "By Löwdin's projections, Se1's p orbital along the axis of Vzz holds 1.42 electrons, and the two across it 1.43 each on average; Se2's p orbital along the axis of Vzz holds 1.43 electrons, and the two across it 1.43 each on average. These counts move charge from anions to cations, so they compare only between sites with like neighbours, and to about 0.03 electron. In our tests an imbalance of under 0.2 electron followed the gradient poorly.", "The remaining notes are on the crystal's structure and ground state.", "The crystal's relaxation began in space group C2/m with 6 atoms in the primitive cell, and ended within 0.03 Å of the higher symmetry of space group R-3m.", "The crystal lies 19 meV per atom above another structure of this formula, one built by analogy with a form of PtSe₂, in space group P-3m1.", "Another structure of this formula, a measured one (COD 1539273) in space group Pbca, lies 11 meV per atom below the crystal."]}, "run_times": {"this_property": ["r²SCAN+rVV10 single point with electric field gradients, 2 runs (6 atoms): 12 s (1,445 k-points) and 32 s (3,240 k-points) on 16 vCPUs (Intel Xeon).", "r²SCAN+rVV10 single point (6 atoms, 676 k-points): 11 s on 16 vCPUs (AMD EPYC).", "Together these used 15 vCPU-minutes."]}}